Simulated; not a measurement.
{"formula": "RhIr2Ga4", "space_group": "I4/mmm", "property": "orbital make-up of the electronic states", "method": {"name": "r²SCAN, with Löwdin's projections of the states", "program": "our DFT code", "known_error": "In our tests on 61 crystals, our DFT code and VASP agreed within 0.05 eV on a centre and 1 point on a share nine times in ten, but another choice of orbitals often changes a share by 10 to 60% of itself, and typically moves a centre by 0.1 eV, or by 0.3 for an early metal's d and 0.7 for a metal's p."}, "notes": ["Our DFT code projects the states on free atoms' orbitals, made orthogonal by Löwdin's method, and our own script averages over energy, so counts and shares are approximate.", "A shell's centre is the mean energy of the middle 80% of its filled states, over all its element's atoms, and its marks are the means around their 10% and 90% points. Its count includes its share of the bonds, so a formally empty shell has one too.", "Energies are from the Fermi level, and states are counted down to −12 eV, or −17 for Ga 4s and Ga 4p. A shell may have gaps between its marks, so its centre is a mean and needn't be a level. Weight in a distant band can pull a mark far out, and the centre too.", "Densities of states are of both spins, and are converged to about 5%, except beside narrow peaks and in dips. Those at the Fermi level are averaged over about 0.1 eV, so beside a steep edge they take in its tail.", "The rest of the states lies in shells that aren't named, such as most elements' outer s, or in no orbital, as between the atoms. Most metals' empty p shells aren't projected on, so their neighbours' counts and shares take in part of that weight.", "These states are calculated without spin–orbit coupling, which would split Ir 5d."], "values": {"filled_shells": {"Rh 4d": {"electrons_per_atom": 8.5, "centre_eV": -3.15, "lower_mark_eV": -5.8, "upper_mark_eV": -1.5}, "Ir 5d": {"electrons_per_atom": 8.1, "centre_eV": -3.66, "lower_mark_eV": -6.5, "upper_mark_eV": -1.7}, "Ga 4s": {"electrons_per_atom": 1.0, "centre_eV": -8.15, "lower_mark_eV": -10.7, "upper_mark_eV": -4.6}, "Ga 4p": {"electrons_per_atom": 2.1, "centre_eV": -4.92, "lower_mark_eV": -9.2, "upper_mark_eV": -1.3}}, "states_at_the_fermi_level_per_eV_per_atom": 0.39, "mean_states_per_eV_per_atom_in_ranges_from_the_fermi_level": {"−1.5 to 0 eV": 0.27, "−0.3 to 0 eV": 0.32, "0 to 0.3 eV": 0.46, "0 to 1.5 eV": 0.43}, "shares_at_the_fermi_level_percent": {"Ir 5d": 33, "Ga 4p": 33, "Rh 4d": 18, "Ga 4s": 10, "the rest": 6}, "states_at_the_fermi_level_per_eV_per_atom_of_its_element": {"Rh 4d": 0.49, "Ir 5d": 0.45, "Ga 4s": 0.068, "Ga 4p": 0.22}}, "structure": {"cell": {"a": 6.043, "c": 5.816}, "sites": [["Rh", "2a", 0, 0, 0], ["Ir", "4c", 0, 0.5, 0], ["Ga", "8f", 0.25, 0.25, 0.25]], "relaxed_in": "r²SCAN", "starting_structure": "a calculated one from the Alexandria database"}, "ground_state": {"method": "r²SCAN", "program": "our DFT code", "energy_above_hull_meV_per_atom": 103, "magnetic_order": "none"}, "notes_on_the_results": {"notes": ["Within 1.5 eV of the Fermi level the density of states, per eV and atom and averaged over about 0.1 eV, is highest (0.55) at +0.50 eV. Within 1.5 eV of the Fermi level it is lowest (0.19) at −1.10 eV."]}, "run_times": {"this_property": ["Our DFT code, r²SCAN single point with density of states (7 atoms, 9×9×9 k-mesh, 16×16×16 k-mesh for the density of states): 8 s on 16 vCPUs (AMD EPYC)."]}}